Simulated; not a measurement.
{"formula": "V5W(PO4)6", "space_group": "P1", "property": "effective masses", "method": {"name": "r²SCAN+U without spin–orbit coupling or phonons, as the bare bands' conductivity masses, averaged over each edge's carriers at 300 K", "program": "The DFT code and BoltzTraP2 26.3.1"}, "notes": ["A carrier's mass is the harmonic mean over directions.", "The distance to the next band is the least at one k-point, among the states within 0.1 eV of the edge.", "A density-of-states mass is that of one band with both spins which would hold as many carriers.", "Spin–orbit coupling on its heavy atoms can change the masses markedly.", "The moments are held in their order, which a real crystal may have lost at 300 K. Another order, even of nearly the same energy, can halve or double a heavy mass.", "Values are capped at 50 mₑ. A heavier mass is only rough, and the interpolation's noise can make it far too light.", "These masses can depend strongly on the U, and with the same U two codes differed by a quarter in one of our tests. Real carriers in such a crystal may hop as small polarons, which are left out.", "Coordinates of k are in the reciprocal axes of the conventional cell.", "The remaining notes are on the crystal's structure and ground state.", "The gap in r²SCAN+U may be too narrow, but a U on Mo or W can also open a gap in a crystal that is really a metal.", "The magnetic orders were compared without spin–orbit coupling, which is strong on W, and can change which is lowest.", "r²SCAN+U can choose the wrong magnetic order, or give one to a crystal that really has none.", "With a U, an order of the d orbitals can distort a crystal far more than it really does."], "caution": "Some of these results are doubtful; see the notes after them.", "values": {"electron_mass_mₑ": "over 50", "electron_masses_by_direction_mₑ": {"at 20° from the normal to the bc plane": "over 50", "at 6° from the normal to the ac plane": "over 50", "at 8° from c": "over 50"}, "electron_density_of_states_mass_mₑ": 17, "effective_density_of_conduction_states_at_300_K_per_cm3": 1.8e+21, "conduction_bottom_at": "near k = (−0.07, 0.19, 0.21)", "distance_to_the_next_conduction_band_of_its_spin_eV": 0.0, "distance_to_the_conduction_bottom_of_the_other_spin_eV": 0.17, "hole_mass_mₑ": "over 50", "hole_masses_by_direction_mₑ": {"at 9° from [111]": "over 50", "at 9° from [10−1]": "over 50", "at 14° from the normal to the ac plane": "over 50"}, "hole_density_of_states_mass_mₑ": 18, "effective_density_of_valence_states_at_300_K_per_cm3": 1.9e+21, "valence_top_at": "zone-boundary point k = (0.5, 0.5, 0)", "distance_to_the_next_valence_band_of_its_spin_eV": 0.01, "distance_to_the_valence_top_of_the_other_spin_eV": 0.43}, "structure": {"cell": {"a": 8.468, "b": 8.515, "c": 8.528, "alpha": 60.6, "beta": 60.99, "gamma": 60.96}, "sites": [["V", "1a", 0, 0, 0], ["V", "1a", 0.1418, 0.1378, 0.1407], ["V", "1a", 0.4996, 0.4989, 0.5005], ["V", "1a", 0.642, 0.6394, 0.6393], ["V", "1a", 0.8561, 0.8594, 0.8592], ["W", "1a", 0.3556, 0.3561, 0.3567], ["P", "1a", 0.0359, 0.7519, 0.4583], ["P", "1a", 0.2461, 0.5427, 0.9528], ["P", "1a", 0.4569, 0.0347, 0.7528], ["P", "1a", 0.5433, 0.953, 0.2478], ["P", "1a", 0.7533, 0.4577, 0.0356], ["P", "1a", 0.9516, 0.2452, 0.5432], ["O", "1a", 0.0006, 0.1787, 0.3879], ["O", "1a", 0.0078, 0.8039, 0.6162], ["O", "1a", 0.0569, 0.9088, 0.2609], ["O", "1a", 0.0891, 0.7371, 0.9464], ["O", "1a", 0.1122, 0.3174, 0.5007], ["O", "1a", 0.1803, 0.3852, 0.0006], ["O", "1a", 0.2378, 0.5872, 0.4343], ["O", "1a", 0.26, 0.0574, 0.9071], ["O", "1a", 0.3187, 0.4987, 0.1127], ["O", "1a", 0.3871, 0.9992, 0.1797], ["O", "1a", 0.4081, 0.5561, 0.7609], ["O", "1a", 0.4371, 0.2369, 0.5866], ["O", "1a", 0.497, 0.8853, 0.6817], ["O", "1a", 0.4979, 0.1127, 0.3195], ["O", "1a", 0.5552, 0.76, 0.41], ["O", "1a", 0.588, 0.4353, 0.2365], ["O", "1a", 0.614, 0.0071, 0.8105], ["O", "1a", 0.6828, 0.4962, 0.8845], ["O", "1a", 0.7377, 0.9468, 0.0925], ["O", "1a", 0.7587, 0.4055, 0.5577], ["O", "1a", 0.8078, 0.6157, 0.0086], ["O", "1a", 0.8859, 0.6797, 0.4943], ["O", "1a", 0.9096, 0.2611, 0.0572], ["O", "1a", 0.9454, 0.088, 0.739]], "relaxed_in": "r²SCAN+U (U = 1 eV on V and 3 eV on W)", "starting_structure": "a calculated one from the Alexandria database"}, "ground_state": {"method": "r²SCAN+U", "program": "dft", "energy_above_hull_meV_per_atom": 33, "magnetic_order": "ferrimagnetic", "kind_of_order_is_decided_in_this_method": false}, "notes_on_the_results": {"notes": ["Electrons, whose edge lies at a point near k = (−0.07, 0.19, 0.21): 92 mₑ at 20° from the normal to the bc plane, 170 at 6° from the normal to the ac plane and 190 at 8° from c, with a harmonic mean of 140. Their density-of-states mass, that of one band with both spins which would hold as many carriers as all their valleys do, is 17.4 mₑ. At the edge's own wavevector, the next band of its spin lies 0.04 eV higher. Among the states within 0.1 eV of the edge, that vertical distance falls to zero. The other spin's edge lies about 0.17 eV higher.", "Holes, whose edge lies at the zone-boundary point k = (0.5, 0.5, 0): 210 mₑ at 9° from [111], 410 at 9° from [10−1] and 760 at 14° from the normal to the ac plane, with a harmonic mean of 360. Their density-of-states mass, that of one band with both spins which would hold as many carriers as all their valleys do, is 18.0 mₑ. At the edge's own wavevector, the next band of its spin lies 0.05 eV lower. Among the states within 0.1 eV of the edge, that vertical distance falls to about 0.01 eV. The other spin's edge lies about 0.43 eV lower.", "HSE06 puts the conduction bottom at Γ, so the electrons' masses may differ from these.", "The gap of these bands, 0.86 eV, is well under HSE06's, 1.62, but HSE06 can overstate the gaps of such compounds, so either may be the nearer.", "The remaining notes are on the crystal's structure and ground state.", "The crystal's structure is within 0.1 Å of space group R3.", "The crystal's relaxation began in space group R3 with 36 atoms in the primitive cell, and didn't keep that symmetry.", "The lowest calculated mixture of competing phases rests on the fitted energy of W, with which that metal's compounds are usually off by 0.1 eV for each of its atoms, and seldom by over 0.3. Alloys and other metal-rich compounds of W are left out in r²SCAN+U, and one of them might lower the mixture.", "The magnetic order is undecided, since the lowest states are too close to rank with confidence."], "on_the_method": {"known_error": "We have no test on magnets or on bands as narrow as its electrons' and holes', whose masses depend strongly on the functional and the U, and whose real carriers often hop as small polarons."}}, "run_times": {"this_property": ["r²SCAN+U single point with band energies, 5 runs (36 atoms, 144 k-points, spin-polarised): from 1.9 min (bands at 2 k-points) to 6.9 min (bands at 320 k-points) on 16 vCPUs (AMD EPYC), summing to 19 min.", "BoltzTraP2, band interpolation and Boltzmann transport (36 atoms, 10 bands, 63 irreducible k-points): 4 s on 4 vCPUs (AMD EPYC).", "Together these used 5.0 vCPU-hours."]}}